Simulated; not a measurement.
{"formula": "TlHgInF2", "space_group": "P2_1/m", "property": "band gap", "method": {"name": "HSE06, without phonons or spin–orbit coupling, but for the values that name the coupling", "program": "dft", "known_error": "In our tests on 27 semiconductors to which it gave under 1 eV, HSE06 missed the measured gap by 0.2 eV on average."}, "notes": ["HSE06's band edges were sought on its k-mesh, at points where the ground state's bands lie at or near their edges, and where its own levels pointed to a narrower gap. So a place that symmetry doesn't fix is usually taken from those bands, and is only rough.", "The change that spin–orbit coupling makes to the gap is from HSE06 made self-consistent with it.", "In our tests on five halides of Tl or Pb, HSE06's gap with the coupling was 0.4 to 1.0 eV narrower than the measured one.", "Coordinates of k are in the reciprocal axes of the conventional cell."], "structure": {"cell": {"a": 7.23, "b": 3.656, "c": 8.762, "beta": 106.65}, "sites": [["Tl", "2e", 0.2172, 0.25, 0.43], ["Hg", "2e", 0.556, 0.25, 0.7856], ["In", "2e", 0.1955, 0.25, 0.9223], ["F", "2e", 0.0458, 0.25, 0.6618], ["F", "2e", 1.0055, 0.25, 0.1109]], "relaxed_in": "r²SCAN+rVV10", "starting_structure": "a calculated one from the Alexandria database"}, "values": {"band_gap_eV": 0.18, "gap_type": "indirect", "valence_top_at": "near k = (0.5, 0.23, 0)", "conduction_bottom_at": "near k = (0.49, 0.43, 0)", "least_direct_gap_eV": 0.78, "least_direct_gap_at": "near k = (0.5, 0.36, 0)", "band_gap_with_spin_orbit_eV": 0.11, "least_direct_gap_with_spin_orbit_eV": 0.73}, "ground_state": {"method": "r²SCAN+rVV10", "program": "dft", "energy_above_hull_meV_per_atom": 91, "band_gap_eV": 0.08, "band_gap_with_spin_orbit_eV": 0.0, "magnetic_order": "none"}, "run_times": {"this_property": ["HSE06 single point with band energies, 8 runs (10 atoms): from 17 s (30 k-points, bands at 9 k-points) to 58 s (72 k-points, bands at 9 k-points) on 16 vCPUs (Intel Xeon), summing to 4.2 min.", "HSE06+SOC single point with band energies, 2 runs (10 atoms, 48 k-points): 2.3 min (bands at 3 k-points) and 2.9 min (bands at 7 k-points) on 32 vCPUs (Intel Xeon).", "Together these used 3.9 vCPU-hours."]}}